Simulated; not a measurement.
{"formula": "ThCl4", "space_group": "I4_1/amd", "property": "point defect", "of": {"defect": "F on Cl's site"}, "method": {"name": "r²SCAN+rVV10 supercell at one k-point, searched from several starting structures in PBEsol, corrected for its size, and set against HSE06's band edges", "program": "VASP 6.6.1, with our DFT code for the band edges and the permittivity, and pydefect 0.10.1 for the correction"}, "notes": ["Charges from +2 to −2 were calculated, in a supercell of 50 atoms whose images lie 11.3 Å apart. There, at one mean-value k-point, away from Γ, VASP relaxed 15 defect structures with PBEsol, and then, with r²SCAN+rVV10, the best at each charge that the defect held. A relaxation stops, often at its first step in the second functional, once it is predicted to gain under 4 meV more in the first or 8 meV in the second, and that gain is counted. One that runs out of steps may have up to 50 meV left. The size correction (after Kumagai and Oba) uses a static permittivity of 6.5 to 11.2 by axis.", "An electron that might trap itself beside it wasn't sought. Only the nearest neighbours are listed, so longer bonds may be left out.", "The remaining notes are on the crystal's structure and ground state.", "A real form can lie above another if it is made at high pressure or temperature. DFT can also misrank two forms, as r²SCAN puts rutile above anatase, and hcp Co above bcc.", "The gap of a halide in r²SCAN+rVV10 is typically 25 to 35% too narrow, by our tests.", "With spin–orbit coupling a gap in r²SCAN+rVV10 is usually too narrow, so it needn't be nearer the real one than the gap without."], "caution": "Some of these results are doubtful; see the notes after them.", "values": {"stable_charges": null, "transition_levels": null, "formation_energy_with_fermi_level_at_valence_band_top_eV": null, "formation_energy_with_fermi_level_in_mid_gap_eV": null}, "structure": {"origin_choice": 2, "cell": {"a": 8.508, "c": 7.46}, "sites": [["Th", "4a", 0, 0.75, 0.125], ["Cl", "16h", 0, 0.0629, 0.2024]], "relaxed_in": "r²SCAN+rVV10", "starting_structure": "a measured one from the Crystallography Open Database"}, "ground_state": {"method": "r²SCAN+rVV10", "program": "our DFT code", "energy_above_hull_meV_per_atom": 14, "magnetic_order": "none"}, "notes_on_the_results": {"notes": ["The band edges are HSE06's, by our DFT code, 5.3 eV apart. Aligned by the mean electrostatic potential, HSE06's valence-band top lies 0.52 eV below r²SCAN+rVV10's, and its conduction-band bottom 0.58 eV above r²SCAN+rVV10's, whose gap is 4.22 eV with the supercell's settings. These values leave out spin–orbit coupling, which narrows the ground state's gap by 0.13 eV. Unless it is said below, a deep level stays put while those edges move, so its depth changes by that edge's shift.", "The defect's levels aren't settled, since at a charge of +2 the whole cell rearranged. Started from the same rearrangement, the perfect supercell gains nothing that matters in PBEsol, so the rearrangement is the defect's own, and reaches too far for this cell.", "The study goes on without counting those runs of the defect, so none of the numbers below is settled. That leaves no calculated state at a charge of +2, though one there may be stable. It may lie far lower, so any formation energy below may be far too high, and any charge beyond those that were calculated is a guess. As the Fermi level rises through the gap, the defect's charge goes from +1 to 0. (+1/0) lies 0.76 eV above the valence-band top and 4.56 eV below the conduction-band bottom: its hole traps itself on a pair of Cl that were 3.21 Å apart. That comes from the closed shell's own orbital, counted from the band edge, which avoids the self-interaction that spreads such a carrier. This level moves with that edge, so HSE06's shift is no part of its depth. This study doesn't try the perfect crystal, which may trap a hole as deeply by itself.", "At a charge of 0, it has 2 Th at 2.29 to 2.50 Å and 2 Cl at 2.83 to 3.29 Å, where Cl had 2 Th at 2.72 to 2.92 Å and 2 Cl at 3.19 Å, and lies 0.5 Å off the site. At a charge of +1 the defect has the trapped hole. It is shared by two Cl, which close from 3.21 to 2.64 Å and hold 46% of its orbital each.", "Formation energy, not settled: 0.40 eV with the Fermi level in mid-gap (−0.36 eV at the valence-band top and 0.40 eV at the conduction-band bottom), under the conditions of growth that favour the defect most, with chemical potentials, counted from the elements at 0 K, of −5.62 eV for F and −3.22 eV for Cl, in equilibrium with solid ThClF₃ from our own calculations. Where the energy is below zero, the defect would form until it had moved the Fermi level.", "At a charge of +1 the defect can capture an electron from the conduction-band bottom, which frees 4.56 eV. Its luminescence isn't settled, since its levels aren't, so these numbers are only for information. The atoms then move, by 9.3 amu^½ Å in mass-weighted distance, and give 1.62 eV to phonons, so the emission peaks at 2.94 eV. Of that relaxation, 0.30 eV is the correction for the cell's size, mostly for the ions' polarisation beyond it. The motion and its forces are only those within the cell. By the forces that set off that motion, the phonons' mean energy is 25 meV, and so the Huang–Rhys factor is 64. That makes the band 0.47 eV wide at half its height in the cold, and 0.71 eV at 300 K. The two states' parabolas cross 1.3 eV up, which is the classical barrier to capture without light. Any error in HSE06's gap passes into these energies.", "At a charge of +2 at least one starting structure didn't settle, or rearranged the whole cell, and is left out. Much of the conduction-band bottom lies on Th, whose 5f levels r²SCAN+rVV10 misplaces, so the defect's levels are less sure than usual.", "These further numbers aren't settled. A state at a charge of +2 isn't counted, since the whole cell rearranged. If it is counted, then by r²SCAN+rVV10's own states, at +2 and 0, without the trapped one, (+2/0) lies 0.41 eV above the valence-band top.", "The remaining notes are on the crystal's structure and ground state.", "The crystal lies 14 meV per atom above another structure of this formula, one from the Materials Project in space group I4_1/a."], "on_the_method": {"known_error": "This sort of defect wasn't checked systematically, but donors' levels deeper than 0.1 eV were 0.4 eV from measured ones on average, and anion vacancies' 0.6 eV; formation energies were 0.5 eV off for Schottky and Frenkel pairs, nearly all in halides, and a like calculation of neutral oxygen vacancies was 0.8 eV off."}}, "run_times": {"this_property": ["Our DFT code, r²SCAN single point, 2 runs (10 atoms): 5 s (32 k-points) and 11 s (144 k-points) on 4 vCPUs (AMD EPYC).", "Our DFT code, r²SCAN single point with band energies, 3 runs (10 atoms, 32 k-points): from 6 s (bands at 17 k-points) to 11 s (bands at 18 k-points) on 4 vCPUs (AMD EPYC), summing to 25 s.", "Our DFT code, HSE06 single point with band energies, 2 runs (10 atoms, 3×3×3 k-mesh): 25 s (bands at 1 k-point) and 33 s (bands at 2 k-points) on 16 vCPUs (AMD EPYC).", "Our DFT code, r²SCAN single point with band energies (10 atoms, 4×4×4 k-mesh, bands at 4 k-points): 8 s on 4 vCPUs (AMD EPYC).", "Our DFT code, r²SCAN DFPT Γ-point phonons, permittivity and Born charges with their ground state (10 atoms, 32 k-points, further k-points of its own for the field's response): 18 s on 16 vCPUs (AMD EPYC).", "pydefect, finite-size charge corrections, 19 runs: 2 to 3 s each on 4 vCPUs, summing to 46 s.", "Its runs, timed or not, include those on the perfect crystal, and any on an element, but not those behind its hull of competing phases."]}}